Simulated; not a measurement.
{"formula": "TlFeP3O9", "space_group": "P1", "property": "relaxed structure and formation energy", "method": {"name": "r²SCAN+U (U = 2.5 eV on Fe)", "program": "our DFT code", "known_error": "On oxides and halides with a U in our tests, it missed measured formation enthalpies by 0.03 eV per atom and volumes by 1% on average. Its competing phases and elements may have used any of our builds. Put on one zero, their energies agreed within 0.13 meV per atom in nine of ten, but about one magnetic run in fifty ended in another state."}, "notes": ["A learned potential took the relaxation's first steps, and DFT finished it. No distortion of lower symmetry was looked for, except any that an order of spins or orbitals brings, so the crystal may be unstable against one.", "The values with spin–orbit coupling rest on a further run, with no atom moved and the spins started along c. All the others leave it out. In our tests on six compounds, our DFT code and VASP differed by 0.01 eV per atom on average in the coupling's effect on the formation energy.", "The hull is built from a list of measured and predicted phases of these elements, in the same method. Most of those were relaxed by a learned potential and then loosely by DFT, which in a few left the potential's cell as it was.", "The energies of the metals with a U, and of O₂, F₂ and Cl₂, each have a shift that is fitted to measured formation enthalpies.", "A label such as P1 counts that element's sites, in the structure's order.", "The formation energy is relative to hcp Tl, Fe's fitted energy, black P (measured enthalpies usually start from red P or else from white P, which lies higher) and O₂'s fitted energy.", "Our list of phases has no other structure of this formula, so none was compared.", "Its gap is called direct or indirect in the zone of the magnetic cell, which is twice as large as the crystal's primitive cell and folds its bands.", "In our tests on oxides, the gap in r²SCAN with a U missed measured ones by 0.5 eV on average, and was about as often too wide as too narrow.", "With spin–orbit coupling a gap in r²SCAN+U is usually too narrow, so it needn't be nearer the real one than the gap without.", "r²SCAN+U can choose the wrong magnetic order, or give one to a crystal that really has none.", "With a U, an order of the d orbitals can distort a crystal far more than it really does."], "caution": "Some of these results are doubtful; see the notes after them.", "structure": {"cell": {"a": 6.452, "b": 6.478, "c": 6.504, "alpha": 107.33, "beta": 107.38, "gamma": 107.54}, "sites": [["Tl", "1a", 0, 0, 0], ["Fe", "1a", 0.5084, 0.508, 0.5097], ["P", "1a", 0.4056, 0.9903, 0.5482], ["P", "1a", 0.5475, 0.4065, 0.9894], ["P", "1a", 0.9882, 0.5477, 0.4055], ["O", "1a", 0.1305, 0.7954, 0.3975], ["O", "1a", 0.1479, 0.426, 0.4481], ["O", "1a", 0.3959, 0.1338, 0.7928], ["O", "1a", 0.42, 0.4444, 0.1431], ["O", "1a", 0.4467, 0.1458, 0.4227], ["O", "1a", 0.5655, 0.8707, 0.6016], ["O", "1a", 0.6063, 0.5697, 0.8748], ["O", "1a", 0.7936, 0.3948, 0.1338], ["O", "1a", 0.8683, 0.5982, 0.5655]], "relaxed_in": "r²SCAN+U (U = 2.5 eV on Fe)", "before_relaxation": {"source": "a guess, made by putting other elements into another crystal's structure, and relaxing or resizing it with learned potentials", "space_group": "R3", "cell": {"a": 10.464, "c": 7.149}, "sites": [["Tl", "3a", 0, 0, 0], ["Fe", "3a", 0, 0, 0.4887], ["P", "9b", 0.0982, 0.7571, 0.3482], ["O", "9b", 0.0382, 0.6836, 0.5487], ["O", "9b", 0.0811, 0.8888, 0.3247], ["O", "9b", 0.1915, 0.0887, 0.658]]}}, "values": {"formation_energy_eV_per_atom": -2.218, "energy_above_hull_meV_per_atom": 0, "band_gap_eV": 3.35, "gap_is_direct": true, "least_direct_gap_eV": 3.35, "density_g_per_cm3": 3.69, "volume_Å3_per_atom": 15.98, "magnetic_order": "antiferromagnetic", "kind_of_order_is_decided_in_this_method": true, "net_moment_μB_per_formula_unit": 0.0, "formation_energy_with_spin_orbit_eV_per_atom": -2.204, "band_gap_with_spin_orbit_eV": 3.07, "dimensions_of_bonding": 3, "is_polar": true, "nearest_neighbours_Å": {"P–O": 1.48, "Fe–O": 2.1, "Tl–O": 2.83}, "neighbours": {"Tl": "9 O at 2.83 to 3.25 Å", "Fe": "6 O at 2.10 to 2.15 Å [FeO₆ octahedron]", "P1, P2 and P3": "4 O at 1.48 to 1.62 Å", "O1, O3 and O8": "2 P at 1.60 to 1.62 Å (131 to 132° apart) and 1 Tl at 3.24 to 3.25 Å", "O2, O4, O5, O6, O7 and O9": "1 P at 1.48 to 1.49 Å, 1 Fe at 2.10 to 2.15 Å (P–O–Fe 132 to 135°) and 1 Tl at 2.83 to 3.00 Å"}, "shortest_distances_of_other_pairs_Å": {"Tl–Fe": 3.49}, "lowest_mixture_of_other_formulas": [{"formula": "FeP2O6", "space_group": "C2/c", "share_of_atoms": 0.643, "formation_energy_eV_per_atom": -2.291, "structure_is_from": "the Materials Project"}, {"formula": "TlPO3", "space_group": "P-42_1c", "share_of_atoms": 0.357, "formation_energy_eV_per_atom": -2.075, "structure_is_from": "the Materials Project"}], "energy_above_that_mixture_meV_per_atom": -4}, "notes_on_the_results": {"notes": ["The lowest orders that were compared lie within 1 meV per magnetic atom of each other, so in this method the crystal would order only below about 10 K, if at all, unless other pairs of spins couple more strongly.", "The crystal's structure is within 0.1 Å of space group R3.", "The crystal's relaxation began in space group R3 with 14 atoms in the primitive cell, and didn't keep that symmetry.", "Through its 9 O, Tl shares faces with 2 Fe, edges with 3 P, and corners with 6 P. Through its 6 O, Fe shares faces with 2 Tl, and corners with 6 P. Through its 4 O, each P shares an edge with 1 Tl, and corners with 2 Tl, 2 Fe and 2 P (P–O–P 131 to 132°).", "Occupations of the d shells' natural orbitals, out of 1 for each spin, with U = 2.5 eV on Fe: Fe, majority 1.00 × 3, 0.99 × 2 and minority 0.99, 0.09, 0.08, 0.03 × 2.", "The electrons with a U may settle in several states, and this is the lowest that a search found in this cell. The orbitals with a U have less symmetry than the starting structure, and the atoms were free to follow."]}, "run_times": {"relaxation_and_ground_state": ["The learned potential PET-OMat, first guess at the structure, which DFT may not use (14 atoms): 9 s on 4 vCPUs (AMD EPYC).", "Our DFT code, r²SCAN+U single point, 14 runs (14 atoms): from 6 s (3×3×3 k-mesh, light settings) to 56 s (36 k-points, spin-polarised, light settings) on 4 vCPUs, summing to 5.5 min.", "Our DFT code, r²SCAN+U single point, 9 runs (28 atoms, spin-polarised, light settings): from 11 s (18 k-points) to 22 s (24 k-points) on 16 vCPUs, summing to 2.3 min.", "Our DFT code, r²SCAN+U search for the lowest filling of the orbitals, 3 runs (spin-polarised, light settings): from 82 s (28 atoms, 8 k-points) to 2.2 min (14 atoms, 18 k-points) on 4 vCPUs, summing to 5.3 min.", "Our DFT code, r²SCAN+U relaxation, 6 runs (spin-polarised): from 21 s (14 atoms, 48 k-points, 3 steps) to 2.9 min (28 atoms, 90 k-points, 2 steps) on 16 vCPUs, summing to 7.6 min.", "Our DFT code, r²SCAN+U single point with band energies, 4 runs (28 atoms, spin-polarised): from 11 s (18 k-points, bands at 12 k-points) to 87 s (90 k-points, bands at 30 k-points) on 16 vCPUs, summing to 4.3 min.", "Our DFT code, r²SCAN+U+SOC single point with band energies, 2 runs (28 atoms, 18 k-points): 44 s (bands at 12 k-points) and 52 s (with a search for the band edges over many further k-points) on 16 vCPUs (Intel Xeon).", "Together these used 4.9 vCPU-hours."]}}